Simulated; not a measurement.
{"material": "amorphous SiO₂/largely crystalline HfO₂ with an oxide layer of 75% Sr and 25% Ba", "family": "dipole layers between amorphous silica and largely crystalline hafnia", "design": {"dopant": "Ba", "codopant": "Sr", "share": 75}, "added_cations_1e14_per_cm2": {"Ba": 1.81, "Sr": 5.44}, "method": "Learned potentials made this structure. NEP89 quenched the two films, and PET-MAD relaxed them, and then, with every mass set to 25 u, melted the middle of the stack at 5000 K, held it at 3200 K for 4.5 ps, cooled it to 1400 K in 9 ps and then to 100 K, and relaxed it. r²SCAN at 500 eV (PAW, Γ point, dipole correction) then relaxed it for up to 12 steps, towards 0.12 eV/Å. Atoms tagged 0 stayed where the potentials put them, and those tagged 2 moved as one body. The undoped stacks' and crystalline oxides' values were calculated beforehand in the DFT code, with the same PAW files. A threshold shift is the vacuum step of a blank, which is the same stack with a layer of HfO₂, less this stack's.", "check_against_measurements": "This method missed its check: for six elements, differences between mean shifts were 0.32 V off, where 0.25 was allowed and predicting no change gives 0.44. That supports a large change's direction, and not its size. The other quantities are unchecked. No measured shift was compared for Ba. Measured with Sr alone, in other stacks: the most negative of five caps of unknown dose (Kirsch et al., Applied Physics Letters, 2008), whose shifts were 0.25 to 0.6 V in size (Sivasubramani et al., VLSI Symposium 2007).", "limits": "There is no silicon channel, gate metal or fixed charge, and the layer was put at the interface by hand. The potentials have no explicit long-range electrostatics. PET-MAD's energies favour large dipoles more than r²SCAN's do, so it probably exaggerates differences between layers. The slab's free faces can set its gap. The melt's height is fixed by an assumed volume for each oxide, which the added thickness mostly repeats.", "note": "This is one small glass. Its step scatters from glass to glass by 0.6 to 1.2 V, depending on the layer, so only the mean of many is a prediction. A state's shares are as the DFT code divides it among the atoms, and another division would give other shares.", "zero_of_the_shifts": "The blank only adds HfO₂ to HfO₂, which should shift nothing, yet its vacuum step lies 0.26 ± 0.05 V from that of the stack with no layer, for an unknown cause. So the zero of these shifts is unsure by about that much, and those from the blank were mostly more negative than the measured ones.", "threshold_shift_of_all_cells_V": {"mean": -1.08, "standard_error": 0.088, "cells": 127, "mean_from_the_stack_with_no_layer": -0.823}, "r2SCAN": {"vacuum_step_hafnia_less_silica_eV": -1.818, "slab_gap_eV": 3.628, "highest_filled_state_shares": {"O": 0.94, "Si": 0.04, "Hf": 0.0, "Sr": 0.01, "Ba": 0.0}, "lowest_empty_state_shares": {"O": 0.44, "Si": 0.0, "Hf": 0.56, "Sr": 0.0, "Ba": 0.0}, "threshold_shift_V": -0.043, "largest_force_left_eV_per_angstrom": 0.075, "dopants": {"Ba": {"effective_coordination_number": 5.05, "oxygen_bond_angstrom": 2.675, "share_of_its_oxygens_on_Si": 0.9, "share_of_its_oxygens_on_Hf": 0.3}, "Sr": {"effective_coordination_number": 5.35, "oxygen_bond_angstrom": 2.565, "share_of_its_oxygens_on_Si": 0.6, "share_of_its_oxygens_on_Hf": 0.6}}, "Si_O_Si_bridges": 40, "oxygens_on_one_Si": 16, "O_O_bonds": 0}, "structure_from_the_learned_potentials": {"cell_angstrom": [10.5, 10.5, 29.0], "elements": "O O O O Si O Si O O O O O Si O O Si Si Si O Si Si O O O Si O Si O O Si O O O Si O O O O O Si Si O O Si O O O O O Si Si O O O O O O Si Si O Si O O O Si Si O O Si O O Si O Hf Hf O O O O O O O O O O O O Hf O O Hf Hf O O O Hf Hf O O Hf O Hf Hf O Hf Hf Hf Hf O O Hf O Hf O O O O O O O O O O Hf O O O O Hf Hf Hf Hf O O O O Hf O Hf O O Hf O O O Sr Sr O O Ba O Sr O Sr Ba Sr O O Sr O", "tags": "0100111100100001010001101111000100100000111011001000101111110001101011012121122222111221122212221112111211211122221211112111212221121222222121111111111111111111", "positions_angstrom": [[7.958, 3.794, 7.49], [6.035, 8.27, 9.831], [5.118, 6.359, 5.19], [9.864, 5.05, 5.939], [3.073, 9.238, 9.474], [0.648, 3.072, 9.48], [4.582, 4.099, 10.169], [0.257, 1.307, 14.964], [9.252, 0.925, 7.641], [0.346, 1.408, 5.508], [9.521, 2.63, 11.309], [6.62, 9.999, 7.504], [1.799, 3.466, 8.452], [5.679, 4.941, 7.279], [5.818, 0.955, 5.331], [4.193, 6.237, 15.212], [1.825, 1.175, 6.186], [10.179, 0.19, 13.911], [1.164, 7.209, 6.397], [4.845, 2.131, 5.882], [5.746, 4.946, 5.646], [6.077, 3.568, 9.545], [0.291, 3.78, 13.538], [1.703, 10.051, 6.191], [2.081, 0.386, 12.091], [7.115, 9.401, 15.223], [10.074, 6.691, 11.415], [4.966, 7.523, 12.138], [5.318, 7.782, 7.519], [0.31, 5.913, 6.971], [3.46, 8.271, 5.845], [3.259, 0.539, 13.114], [8.858, 8.914, 8.67], [5.643, 9.071, 8.453], [3.468, 7.795, 10.096], [2.117, 8.838, 8.27], [7.311, 4.863, 5.181], [4.976, 3.59, 5.13], [1.847, 2.175, 7.474], [2.095, 8.552, 6.672], [9.528, 7.571, 9.252], [2.908, 6.159, 14.187], [7.654, 0.552, 9.879], [9.296, 1.217, 6.012], [3.772, 7.385, 16.328], [3.253, 3.774, 9.202], [4.357, 10.012, 8.771], [9.771, 6.56, 7.996], [8.646, 7.049, 10.603], [6.4, 3.652, 7.963], [5.002, 7.804, 5.919], [8.697, 2.614, 5.436], [0.415, 7.506, 10.224], [8.28, 0.032, 5.462], [10.274, 0.477, 9.891], [1.476, 1.776, 11.513], [4.553, 3.394, 11.589], [8.889, 0.086, 9.012], [0.213, 1.908, 10.477], [4.895, 5.703, 10.162], [6.719, 10.214, 5.866], [3.318, 1.574, 5.608], [5.481, 2.404, 7.392], [0.813, 10.115, 12.848], [8.55, 9.335, 15.902], [8.514, 4.124, 5.993], [2.437, 9.986, 10.758], [6.064, 8.851, 5.242], [9.766, 3.933, 12.294], [8.884, 0.972, 13.346], [1.253, 4.799, 7.703], [4.947, 7.26, 10.577], [6.231, 2.411, 22.047], [6.328, 9.468, 19.762], [7.696, 2.408, 23.439], [5.397, 0.744, 20.259], [8.72, 0.168, 16.847], [0.978, 5.911, 22.05], [0.978, 9.415, 22.046], [0.981, 2.414, 22.056], [8.954, 9.424, 21.849], [3.742, 7.665, 23.806], [8.576, 2.735, 18.693], [6.2, 4.203, 20.274], [9.759, 9.358, 14.758], [6.548, 4.156, 23.869], [3.705, 9.425, 21.85], [9.42, 0.831, 18.607], [0.518, 6.115, 18.09], [3.74, 4.163, 23.816], [5.118, 7.659, 22.34], [7.701, 5.908, 23.438], [2.687, 7.923, 19.381], [1.303, 7.664, 23.859], [8.956, 2.412, 21.857], [5.112, 0.661, 22.339], [6.936, 6.043, 19.817], [0.125, 9.421, 18.354], [5.329, 9.236, 18.106], [10.362, 0.664, 22.341], [2.479, 0.413, 19.205], [1.76, 2.182, 19.928], [9.501, 7.493, 18.509], [6.554, 7.659, 23.865], [4.363, 7.379, 18.224], [1.441, 9.409, 19.892], [7.701, 9.412, 23.436], [1.745, 6.014, 19.705], [7.711, 0.434, 19.484], [8.89, 7.911, 16.654], [2.45, 5.911, 23.436], [6.228, 9.41, 22.05], [2.449, 2.412, 23.444], [8.988, 4.163, 23.813], [7.878, 8.004, 19.562], [1.297, 0.661, 23.868], [7.183, 2.477, 15.176], [3.29, 5.594, 18.591], [5.75, 2.714, 17.879], [8.626, 5.564, 18.734], [8.988, 0.66, 23.814], [0.548, 2.103, 18.224], [3.259, 3.075, 19.238], [10.179, 4.066, 18.01], [6.545, 0.661, 23.865], [0.697, 4.162, 20.026], [3.739, 0.664, 23.812], [1.3, 4.165, 23.87], [10.366, 7.664, 22.337], [6.604, 2.362, 19.551], [3.394, 3.613, 17.336], [10.364, 4.16, 22.345], [5.969, 6.17, 18.127], [8.955, 5.914, 21.853], [8.993, 7.665, 23.806], [3.708, 5.909, 21.853], [2.45, 9.416, 23.434], [3.706, 2.416, 21.858], [5.113, 4.157, 22.344], [1.503, 4.063, 16.881], [6.229, 5.907, 22.054], [9.01, 2.679, 14.674], [0.261, 7.578, 20.248], [0.133, 0.638, 20.318], [5.721, 6.398, 14.746], [6.768, 4.628, 16.37], [7.027, 2.058, 11.565], [5.418, 7.59, 20.25], [10.214, 5.084, 11.262], [3.048, 3.147, 13.69], [10.414, 7.082, 12.91], [2.496, 7.832, 12.524], [3.516, 1.956, 16.226], [1.8, 0.46, 16.66], [7.177, 7.762, 13.272], [0.587, 5.78, 15.154], [4.261, 4.732, 15.91], [8.339, 3.928, 13.084], [5.824, 0.788, 16.282], [9.343, 4.121, 16.157]]}, "structure_after_r2SCAN": {"cell_angstrom": [10.5, 10.5, 29.0], "elements": "O O O O Si O Si O O O O O Si O O Si Si Si O Si Si O O O Si O Si O O Si O O O Si O O O O O Si Si O O Si O O O O O Si Si O O O O O O Si Si O Si O O O Si Si O O Si O O Si O Hf Hf O O O O O O O O O O O O Hf O O Hf Hf O O O Hf Hf O O Hf O Hf Hf O Hf Hf Hf Hf O O Hf O Hf O O O O O O O O O O Hf O O O O Hf Hf Hf Hf O O O O Hf O Hf O O Hf O O O Sr Sr O O Ba O Sr O Sr Ba Sr O O Sr O", "tags": "0100111100100001010001101111000100100000111011001000101111110001101011012121122222111221122212221112111211211122221211112111212221121222222121111111111111111111", "positions_angstrom": [[7.958, 3.794, 7.49], [6.039, 8.255, 9.82], [5.118, 6.359, 5.19], [9.864, 5.05, 5.939], [3.055, 9.244, 9.48], [0.696, 3.066, 9.53], [4.559, 4.091, 10.152], [-0.219, 1.12, 14.791], [9.252, 0.925, 7.641], [0.346, 1.408, 5.508], [9.436, 2.604, 11.257], [6.62, 9.999, 7.504], [1.799, 3.466, 8.452], [5.679, 4.941, 7.279], [5.818, 0.955, 5.331], [3.962, 5.893, 15.113], [1.825, 1.175, 6.186], [9.703, 0.044, 13.691], [1.164, 7.209, 6.397], [4.845, 2.131, 5.882], [5.746, 4.946, 5.646], [6.066, 3.592, 9.539], [0.129, 3.679, 13.506], [1.703, 10.051, 6.191], [1.732, 0.18, 12.068], [6.676, 9.122, 15.02], [10.13, 6.679, 11.404], [5.026, 7.471, 12.152], [5.318, 7.782, 7.519], [0.31, 5.913, 6.971], [3.46, 8.271, 5.845], [2.787, 0.036, 13.238], [8.858, 8.914, 8.67], [5.643, 9.071, 8.453], [3.487, 7.843, 10.166], [2.117, 8.838, 8.27], [7.311, 4.863, 5.181], [4.976, 3.59, 5.13], [1.847, 2.175, 7.474], [2.095, 8.552, 6.672], [9.536, 7.572, 9.258], [2.81, 5.805, 13.962], [7.605, 0.54, 9.803], [9.296, 1.217, 6.012], [3.388, 7.047, 16.155], [3.26, 3.786, 9.156], [4.357, 10.012, 8.771], [9.771, 6.56, 7.996], [8.679, 7.075, 10.627], [6.4, 3.652, 7.963], [5.002, 7.804, 5.919], [8.697, 2.614, 5.436], [0.446, 7.467, 10.183], [8.28, 0.032, 5.462], [10.245, 0.481, 9.866], [1.375, 1.696, 11.582], [4.489, 3.319, 11.538], [8.869, 0.077, 8.993], [0.168, 1.9, 10.477], [4.855, 5.696, 10.187], [6.719, 10.214, 5.866], [3.318, 1.574, 5.608], [5.481, 2.404, 7.392], [0.306, 10.035, 12.585], [8.111, 9.123, 15.694], [8.514, 4.124, 5.993], [2.295, 9.976, 10.695], [6.064, 8.851, 5.242], [9.648, 3.903, 12.249], [8.442, 0.884, 13.143], [1.253, 4.799, 7.703], [4.962, 7.259, 10.583], [5.589, 2.133, 21.889], [5.813, 9.199, 19.622], [7.054, 2.131, 23.282], [4.867, 0.465, 20.118], [8.256, -0.061, 16.651], [0.336, 5.634, 21.892], [0.336, 9.138, 21.889], [0.339, 2.137, 21.899], [8.312, 9.147, 21.691], [3.1, 7.387, 23.648], [8.058, 2.481, 18.508], [5.754, 3.928, 20.143], [9.284, 9.192, 14.514], [5.906, 3.879, 23.711], [3.063, 9.148, 21.693], [8.904, 0.582, 18.43], [0.047, 5.867, 17.918], [3.098, 3.885, 23.659], [4.476, 7.382, 22.182], [7.058, 5.63, 23.281], [2.143, 7.669, 19.19], [0.661, 7.386, 23.701], [8.314, 2.134, 21.7], [4.47, 0.384, 22.181], [6.45, 5.787, 19.701], [-0.386, 9.162, 18.192], [4.833, 8.958, 17.964], [9.72, 0.387, 22.184], [1.93, 0.156, 19.105], [1.234, 1.926, 19.813], [8.996, 7.234, 18.321], [5.911, 7.382, 23.707], [3.875, 7.1, 18.1], [0.887, 9.142, 19.75], [7.059, 9.135, 23.278], [1.248, 5.761, 19.557], [7.176, 0.164, 19.276], [8.476, 7.704, 16.445], [1.808, 5.634, 23.278], [5.586, 9.133, 21.892], [1.807, 2.135, 23.286], [8.346, 3.886, 23.655], [7.368, 7.74, 19.383], [0.654, 0.384, 23.71], [6.844, 2.3, 15.044], [2.82, 5.329, 18.502], [5.226, 2.454, 17.777], [8.129, 5.312, 18.571], [8.345, 0.383, 23.656], [0.036, 1.835, 18.083], [2.752, 2.804, 19.166], [9.745, 3.812, 17.862], [5.903, 0.384, 23.707], [0.18, 3.91, 19.881], [3.096, 0.387, 23.655], [0.658, 3.888, 23.713], [9.723, 7.387, 22.179], [6.102, 2.077, 19.437], [3.053, 3.292, 17.266], [9.722, 3.883, 22.187], [5.47, 5.884, 18.028], [8.313, 5.636, 21.695], [8.35, 7.388, 23.648], [3.066, 5.632, 21.695], [1.807, 9.138, 23.276], [3.063, 2.139, 21.7], [4.47, 3.88, 22.186], [1.136, 3.763, 16.836], [5.587, 5.63, 21.896], [8.657, 2.56, 14.518], [-0.296, 7.31, 20.093], [-0.444, 0.365, 20.169], [5.514, 6.029, 14.764], [6.445, 4.322, 16.41], [6.89, 1.999, 11.447], [4.878, 7.321, 20.105], [10.126, 5.061, 11.247], [2.888, 2.952, 13.567], [10.545, 7.016, 12.893], [2.631, 7.822, 12.662], [3.116, 1.679, 16.106], [1.314, 0.285, 16.484], [7.162, 7.17, 13.329], [0.538, 5.544, 15.128], [3.915, 4.412, 15.838], [8.176, 3.928, 12.975], [5.448, 0.515, 16.093], [8.982, 3.948, 16.011]]}, "run_times": ["melt and quench of 2 cells with the learned potential PET-MAD, 64 runs (160 atoms): 2,636 to 7,212 s each on 4 vCPUs (AMD EPYC, Intel Xeon).", "r²SCAN relaxation, 127 runs (160 atoms): 93 to 1,221 s each on 16 vCPUs (AMD EPYC, Intel Xeon).", "HSE06 single point, 4 runs (160 atoms): 686 to 1,504 s each on 16 vCPUs (AMD EPYC, Intel Xeon)."]}